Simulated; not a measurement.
{"formula": "Sr2CaMg", "space_group": "Imm2", "property": "relaxed structure and formation energy", "method": {"name": "r²SCAN", "program": "dft", "known_error": "On alloys and other crystals with few anions or none in our tests, it missed measured formation enthalpies by 0.05 eV per atom and volumes by 1.5% on average. Its competing phases and elements may have used any of our builds. Put on one zero, their energies agreed within 0.13 meV per atom in nine of ten, but about one magnetic run in fifty ended in another state."}, "notes": ["A learned potential took the relaxation's first steps, and DFT finished it. No distortion of lower symmetry was looked for, except any that an order of spins or orbitals brings, so the crystal may be unstable against one.", "The states at the Fermi level are averaged over about 0.1 eV.", "A label such as Sr1 counts that element's sites, in the structure's order."], "values": {"formation_energy_eV_per_atom": null, "cohesive_energy_eV_per_atom": 1.84, "band_gap_eV": 0.0, "states_at_fermi_level_per_eV_per_atom": 1.11, "unenhanced_sommerfeld_coefficient_mJ_per_K2_per_mol_of_atoms": 2.62, "density_g_per_cm3": 2.28, "volume_Å3_per_atom": 43.65, "magnetic_order": "ferrimagnetic", "kind_of_order_is_decided_in_this_method": false, "net_moment_μB_per_formula_unit": 0.1, "dimensions_of_bonding": 3, "is_polar": true, "nearest_neighbours_Å": {"Ca–Mg": 3.41, "Sr–Mg": 3.6}, "neighbours": {"Sr1": "2 Mg at 3.60 Å, 4 Ca at 3.92 Å and 6 Sr (2 at 4.21 and 4 at 4.26 Å)", "Sr2": "4 Mg at 3.83 Å, 6 Sr (2 at 4.21 and 4 at 4.26 Å) and 4 Ca (2 at 4.22 and 2 at 4.24 Å)", "Ca": "2 Mg at 3.41 Å (77° apart), 8 Sr (4 at 3.92, 2 at 4.22 and 2 at 4.24 Å) and 2 Ca at 4.26 Å [anticuboctahedron]", "Mg": "2 Ca at 3.41 Å and 6 Sr (2 at 3.60 and 4 at 3.83 Å)"}, "energy_above_hull_meV_per_atom": null}, "structure": {"cell": {"a": 4.256, "b": 6.353, "c": 12.913}, "sites": [["Sr", "2a", 0, 0, 0], ["Sr", "2b", 0, 0.5, 0.214], ["Ca", "2a", 0, 0, 0.4318], ["Mg", "2b", 0, 0.5, 0.7253]], "relaxed_in": "r²SCAN", "before_relaxation": {"source": "a calculated one from the Alexandria database", "space_group": "Imm2", "cell": {"a": 4.206, "b": 6.368, "c": 12.78}, "sites": [["Sr", "2a", 0, 0, 0], ["Sr", "2b", 0, 0.5, 0.2149], ["Ca", "2a", 0, 0, 0.436], ["Mg", "2b", 0, 0.5, 0.727]]}}, "notes_on_the_results": {"notes": ["The energy above the hull has no value, since the competing phases weren't searched for spins that no one atom holds, which could lower them too. Nor were the elements, so the formation energy, which such spins could change by much of its size, has no value either. Another structure of this formula, one from Alexandria in space group P4/mmm, lies 25 meV per atom below the crystal's state without spin.", "The magnetic order is undecided, since the lowest states are too close to rank with confidence. The spin density's absolute value adds up to 1.21 μB per formula unit, and the moments within atomic spheres, without their signs, to 0.08. Before it's relaxed, this state lies 6.7 meV per atom below the one without spin. DFT often gives a metal weak moments that the real one lacks, so this one's may not be real.", "The lowest antiferromagnetic state lies 0.8 meV per atom above this one, with the full k-points and before either is relaxed."]}, "run_times": {"relaxation_and_ground_state": ["The learned potential PET-MAD, first guess at the structure, which DFT may not use (4 atoms): 9 s on 4 vCPUs (AMD EPYC).", "r²SCAN single point, 8 runs: from 4 s (4 atoms, 192 k-points, light settings) to 60 s (8 atoms, 96 k-points, spin-polarised, light settings) on 4 vCPUs, summing to 3.8 min.", "r²SCAN single point, 2 runs (8 atoms, 120 k-points, spin-polarised, light settings): 14 to 18 s each on 16 vCPUs (Intel Xeon).", "r²SCAN relaxation (4 atoms, 192 k-points, 6 steps): 21 s on 4 vCPUs (Intel Xeon).", "r²SCAN relaxation (4 atoms, 1,280 k-points, 5 steps): 26 s on 16 vCPUs (Intel Xeon).", "r²SCAN single point, 17 runs: from 10 s (4 atoms, 128 k-points, light settings) to 11 min (8 atoms, 640 k-points, spin-polarised) on 4 vCPUs (Intel Xeon), summing to 30 min.", "r²SCAN relaxation (4 atoms, 1,280 k-points, spin-polarised, 5 steps): 12 min on 4 vCPUs (Intel Xeon).", "r²SCAN single point with band energies (4 atoms, 1,280 k-points, bands at 210 k-points, spin-polarised): 3.1 min on 4 vCPUs (Intel Xeon).", "Together these used 3.5 vCPU-hours."]}}